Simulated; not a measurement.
{"formula": "RbLiPa2Te5", "space_group": "I4/mcm", "property": "relaxed structure and formation energy", "method": {"name": "r²SCAN+rVV10", "program": "dft", "known_error": "On compounds of Pa to Cm in our tests, with or without rVV10, it missed over 50 measured formation enthalpies by 0.07 to 0.08 eV per atom and 147 volumes by 2.2% on average. Its competing phases and elements may have used any of our builds. Put on one zero, their energies agreed within 0.13 meV per atom in nine of ten, but about one magnetic run in fifty ended in another state."}, "notes": ["A learned potential took the relaxation's first steps, and DFT finished it. No distortion of lower symmetry was looked for, except any that an order of spins or orbitals brings, so the crystal may be unstable against one.", "The hull is built from a list of measured and predicted phases of these elements, in the same method. Most of those were relaxed by a learned potential and then loosely by DFT, which in a few left the potential's cell as it was.", "In our tests the cohesive energies of Th to Cm missed by up to 1 eV per atom.", "A label such as Te1 counts that element's sites, in the structure's order.", "The formation energy is relative to bcc Rb, bcc Li, tetragonal Pa and trigonal Te.", "Our list of phases has no other structure of this formula, so none was compared.", "Few compounds of Pa have been made, so a missing competing phase is likelier than usual.", "A partly filled 5f shell has several states in r²SCAN, and a calculation can end in one that is up to 0.1 eV per atom above the lowest, with another gap and another ranking of the magnetic orders. In our tests, r²SCAN's volumes for metals with moments on uranium, plutonium or americium ran from 6% too small to 15% too large.", "Protactinium has no stable isotope, so this crystal is radioactive.", "r²SCAN+rVV10 can give a metal moments that are too large, or that the real one lacks, and can choose the wrong order."], "caution": "Some of these results are doubtful; see the notes after them.", "values": {"formation_energy_eV_per_atom": -1.15, "energy_above_hull_meV_per_atom": 13, "cohesive_energy_eV_per_atom": 4.34, "band_gap_eV": 0.0, "states_at_fermi_level_per_eV_per_atom": 0.26, "unenhanced_sommerfeld_coefficient_mJ_per_K2_per_mol_of_atoms": 0.61, "density_g_per_cm3": 6.95, "volume_Å3_per_atom": 31.67, "magnetic_order": "ferromagnetic", "kind_of_order_is_decided_in_this_method": false, "net_moment_μB_per_formula_unit": 2.0, "formation_energy_with_spin_orbit_eV_per_atom": -1.152, "band_gap_with_spin_orbit_eV": 0.0, "states_at_fermi_level_with_spin_orbit_per_eV_per_atom": null, "dimensions_of_bonding": 3, "is_polar": false, "nearest_neighbours_Å": {"Li–Te": 2.68, "Pa–Te": 3.1, "Rb–Te": 3.78}, "neighbours": {"Rb": "10 Te (8 at 3.78 and 2 at 3.99 Å)", "Li": "4 Te at 2.68 Å [LiTe₄, with angles of 84 and 124°]", "Pa": "8 Te (2 at 3.10, 2 at 3.21 and 4 at 3.24 Å) and 1 Pa at 3.62 Å", "Te1": "4 Pa at 3.21 Å and 2 Rb at 3.99 Å", "Te2": "1 Li at 2.68 Å, 3 Pa (1 at 3.10 and 2 at 3.24 Å) and 2 Rb at 3.78 Å"}, "lowest_mixture_of_other_formulas": [{"formula": "RbLiPaTe3", "space_group": "Cmcm", "share_of_atoms": 0.667, "formation_energy_eV_per_atom": -1.222, "structure_is_from": "OQMD"}, {"formula": "PaTe2", "space_group": "Immm", "share_of_atoms": 0.333, "formation_energy_eV_per_atom": -1.044, "structure_is_by_analogy": true}], "energy_above_that_mixture_meV_per_atom": 13}, "structure": {"cell": {"a": 8.448, "c": 15.975}, "sites": [["Rb", "4a", 0, 0, 0.25], ["Li", "4b", 0, 0.5, 0.25], ["Pa", "8h", 0.1516, 0.6516, 0], ["Te", "4c", 0, 0, 0], ["Te", "16l", 0.15, 0.65, 0.3748]], "relaxed_in": "r²SCAN+rVV10", "before_relaxation": {"source": "a calculated one from the Alexandria database", "space_group": "I4/mcm", "cell": {"a": 8.468, "c": 16.29}, "sites": [["Rb", "4a", 0, 0, 0.25], ["Li", "4b", 0, 0.5, 0.25], ["Pa", "8h", 0.1524, 0.6524, 0], ["Te", "4c", 0, 0, 0], ["Te", "16l", 0.1486, 0.6486, 0.3774]]}}, "notes_on_the_results": {"notes": ["The values with spin–orbit coupling rest on a further run, with no atom moved and the spins started along c. All the others leave it out. With Pa to Cm we haven't tested the coupling's effect on the formation energy against measurement, and it can differ much between functionals and between programs. The states vary steeply with energy near the Fermi level, so their average can be far from the density at that level itself.", "The states at the Fermi level are averaged over about 0.1 eV. Its bands overlap so little that this average may be what gives it most of them, so they and the Sommerfeld coefficient are only rough.", "Another state ties with parallel spins, which are shown by convention.", "Through its 4 Te, Li shares edges with 4 Pa, and corners with 4 Pa. Through its 8 Te, Pa shares faces with 5 Pa, edges with 2 Li, and corners with 2 Li and 2 Pa. That count leaves out Rb.", "The moments on protactinium are the spins alone, without the orbital moment, which opposes the spin and is usually as large or larger. The real moments on protactinium, and their order, may be quite different, and in many such metals they vanish.", "The magnetic order is undecided, since the lowest states are too close to rank with confidence.", "It has no gap, as the valence and conduction bands overlap, by at least 0.03 eV. DFT can miss strong correlation in the 5f bands of protactinium, so the real states at the Fermi level may be quite different.", "With spin–orbit coupling it has no gap, as the valence and conduction bands, of both spins together, overlap by at least 0.03 eV. Without it there is none, as they overlap by at least 0.03 eV. The two overlaps come from different k-points, so a change in them needn't all be the coupling's."]}, "run_times": {"relaxation_and_ground_state": ["The learned potential PET-MAD, first guess at the structure, which DFT may not use (18 atoms): 15 s on 4 vCPUs (AMD EPYC).", "r²SCAN+rVV10 single point, 2 runs (18 atoms): 34 s (75 k-points, light settings) and 42 s (16 k-points, spin-polarised) on 4 vCPUs (Intel Xeon).", "r²SCAN+rVV10 single point, 11 runs (spin-polarised): from 17 s (18 atoms, 75 k-points, light settings) to 2.6 min (72 atoms, 32 k-points, light settings) on 16 vCPUs, summing to 11 min.", "r²SCAN+rVV10 relaxation (18 atoms, 75 k-points, spin-polarised, 5 steps): 33 s on 16 vCPUs (Intel Xeon).", "r²SCAN+rVV10 single point, 2 runs (spin-polarised, light settings): 54 s (18 atoms, 75 k-points) and 3.3 min (36 atoms, 64 k-points) on 16 vCPUs.", "r²SCAN+rVV10 single point with band energies, 3 runs (18 atoms, 144 k-points, spin-polarised): from 28 s (bands at 15 k-points) to 75 s (bands at 61 k-points) on 16 vCPUs (Intel Xeon), summing to 2.7 min.", "r²SCAN+rVV10 single point with density of states (18 atoms, 32 k-points, 256-point k-mesh for the density of states, spin-polarised): 41 s on 16 vCPUs (Intel Xeon).", "r²SCAN+rVV10+SOC single point with density of states (18 atoms, 32 k-points, 256-point k-mesh for the density of states): 89 s on 16 vCPUs (Intel Xeon).", "r²SCAN+rVV10+SOC single point with band energies (18 atoms, 32 k-points, bands at 11 k-points): 93 s on 16 vCPUs (Intel Xeon).", "Together these used 5.9 vCPU-hours."]}}